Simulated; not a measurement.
{"formula": "Ti3AlC", "space_group": "Pm-3m", "property": "core-level binding energy in X-ray photoemission", "of": {"line": "Al 2p3/2"}, "method": {"name": "HSE06 without the valence electrons' spin–orbit coupling, with a core electron lifted to the Fermi level on one atom in a supercell of 40 atoms, and the valence electrons relaxed (ΔSCF)", "program": "dft", "known_error": "In our tests without moments, this calculation in HSE06 missed 25 measured lines of B to Ti by 0.45 eV on average, mostly on the low side."}, "notes": ["The energies are the calculation's own, with no measured line to set their scale. In the supercell, the DFT code's search for a lower state of the electrons was off. Satellites, vibrations and surfaces are left out."], "structure": {"cell": {"a": 4.167}, "sites": [["Ti", "3c", 0, 0.5, 0.5], ["Al", "1a", 0, 0, 0], ["C", "1b", 0.5, 0.5, 0.5]], "relaxed_in": "r²SCAN", "starting_structure": "a calculated one from the Materials Project"}, "values": {"binding_energy_from_the_fermi_level_eV": 72.37, "counted_from": "the Fermi level"}, "ground_state": {"method": "r²SCAN", "program": "dft", "energy_above_hull_meV_per_atom": 0, "magnetic_order": "none"}, "notes_on_the_results": {"notes": ["The same calculation in plain r²SCAN gives 73.80 eV. Part of that difference is the core's own, and alike in all of the element's crystals."]}, "run_times": {"this_property": ["HSE06 single point (5 atoms, 432 k-points): 14 s on 16 vCPUs (AMD EPYC).", "HSE06 ΔSCF core-level binding energy from a ground state and a spin-polarised core-hole run (40 atoms, 54 k-points): 8.5 min on 16 vCPUs (AMD EPYC).", "r²SCAN single point (5 atoms, 432 k-points): 1 s on 4 vCPUs (AMD EPYC).", "r²SCAN ΔSCF core-level binding energy from a ground state and a spin-polarised core-hole run (40 atoms, 54 k-points): 18 s on 16 vCPUs (AMD EPYC).", "Together these used 2.4 vCPU-hours."]}}